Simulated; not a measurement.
{"formula": "CrPd3Au12", "space_group": "P4/mmm", "property": "orbital make-up of the electronic states", "method": {"name": "r²SCAN, with Löwdin's projections of the states", "program": "our DFT code", "known_error": "In our tests on 61 crystals, our DFT code and VASP agreed within 0.05 eV on a centre and 1 point on a share nine times in ten, but another choice of orbitals often changes a share by 10 to 60% of itself, and typically moves a centre by 0.1 eV, or by 0.3 for an early metal's d and 0.7 for a metal's p."}, "notes": ["Our DFT code projects the states on free atoms' orbitals, made orthogonal by Löwdin's method, and our own script averages over energy, so counts and shares are approximate.", "A shell's centre is the mean energy of the middle 80% of its filled states, over all its element's atoms, and its marks are the means around their 10% and 90% points. Its count includes its share of the bonds, so a formally empty shell has one too.", "Energies are from the Fermi level, and states are counted down to −12 eV, or −17 for Cr 3d. A shell may have gaps between its marks, so its centre is a mean and needn't be a level. Weight in a distant band can pull a mark far out, and the centre too.", "Densities of states are of both spins, and are converged to about 5%, except beside narrow peaks and in dips. Those at the Fermi level are averaged over about 0.1 eV, so beside a steep edge they take in its tail.", "These states are calculated without spin–orbit coupling, which would split Au 5d.", "The remaining notes are on the crystal's structure and ground state.", "r²SCAN puts the magnetic metals Cr, Fe and Co too low in energy beside many of their compounds, so one that has been made can seem unstable, most of all where that element is among its competing phases.", "r²SCAN can give a metal moments that are too large, or that the real one lacks, and can choose the wrong order."], "caution": "Some of these results are doubtful; see the notes after them.", "values": {"filled_shells": {"Cr 3d": {"electrons_per_atom": 4.9, "centre_eV": -1.55, "lower_mark_eV": -4.8, "upper_mark_eV": -0.6}, "Pd 4d": {"electrons_per_atom": 9.5, "centre_eV": -2.02, "lower_mark_eV": -4.9, "upper_mark_eV": -0.9}, "Au 5d": {"electrons_per_atom": 9.7, "centre_eV": -4.23, "lower_mark_eV": -6.1, "upper_mark_eV": -1.9}}, "states_at_the_fermi_level_per_eV_per_atom": 0.36, "mean_states_per_eV_per_atom_in_ranges_from_the_fermi_level": {"−1.5 to 0 eV": 1.07, "−0.3 to 0 eV": 0.37, "0 to 0.3 eV": 0.32, "0 to 1.5 eV": 0.28}, "shares_at_the_fermi_level_percent": {"Au 5d": 29, "Pd 4d": 12, "Cr 3d": 7, "the rest": 52}, "states_at_the_fermi_level_per_eV_per_atom_of_its_element": {"Cr 3d": 0.4, "Pd 4d": 0.23, "Au 5d": 0.14}}, "structure": {"cell": {"a": 4.073, "c": 16.289}, "sites": [["Cr", "1a", 0, 0, 0], ["Pd", "1b", 0, 0, 0.5], ["Pd", "2g", 0, 0, 0.2511], ["Au", "1c", 0.5, 0.5, 0], ["Au", "1d", 0.5, 0.5, 0.5], ["Au", "2h", 0.5, 0.5, 0.2507], ["Au", "4i", 0, 0.5, 0.1253], ["Au", "4i", 0, 0.5, 0.3755]], "relaxed_in": "r²SCAN", "starting_structure": "a calculated one from the Alexandria database"}, "ground_state": {"method": "r²SCAN", "program": "our DFT code", "energy_above_hull_meV_per_atom": 10, "magnetic_order": "antiferromagnetic"}, "notes_on_the_results": {"notes": ["Within 1.5 eV of the Fermi level the density of states, per eV and atom and averaged over about 0.1 eV, is highest (2.15) at the lower end of that range. Within 1.5 eV of the Fermi level it is lowest (0.24) at +0.45 eV.", "The rest of the states lies in shells that aren't named, such as most elements' outer s, or in no orbital, as between the atoms. At the Fermi level it is so large that the named shells are a poor description. Most metals' empty p shells aren't projected on, so their neighbours' counts and shares take in part of that weight."]}, "run_times": {"this_property": ["Our DFT code, r²SCAN single point with density of states (32 atoms, 108 k-points, 576-point k-mesh for the density of states, spin-polarised): 7.7 min on 16 vCPUs (Intel Xeon)."]}}